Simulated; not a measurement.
{"property": "XPS core-level shifts at a defect", "host": "β-Ga₂O₃", "formula": "Ga2O3", "space_group": "C2/m", "defect": "S on a site of O next to a vacancy of O", "symbol": "S_O–v_O(+2)", "charge": 2, "series": ["Core-level shifts of S in β-Ga₂O₃", "Core-level shifts of the host's atoms around a guest on a site of O next to a vacancy of O in β-Ga₂O₃"], "method": "Every value is calculated by DFT, and not measured, in the plane-wave PAW program VASP 6.6.1. The cell has 170 sites, on a lattice from r²SCAN in our DFT code, with one mean-value k-point, a cutoff of 410 eV, a finer grid for the density than usual and the PAW files Ga_d_GW, O and S_GW. The start is the lowest state of this charge in an earlier search of many sites, shapes and spins, in r²SCAN and HSE06. Its relaxation is in the meta-GGA r²SCAN, as a closed shell. That state's bonds, charges and core levels are used to choose at most three atoms, within 5.5 Å of the defect. On that structure, r²SCAN, the screened hybrid HSE06 and the GGA PBEsol give each one's binding energy as the difference of two total energies (ΔSCF), without and with a whole core hole. Its electron leaves the cell, the valence electrons relax, and the atoms and the other core electrons are held. The hole has no spin, and there is no spin–orbit coupling. Such an energy holds a constant of the PAW file, so only its shift is given, from a reference in the same supercell. Our own code aligns each cell with the perfect one by its far atoms' core levels, and takes out the potential of a charged defect's images, as Kumagai and Oba's point charges (Phys. Rev. B 89, 195205) in the crystal's calculated static permittivity. Bader charges are from critic2, with the smooth valence density summed in the whole density's basins, so they can differ from all-electron ones. The warm-ups start from neutral atoms' density, which in a charged cell draws a harmless warning from VASP's mixer (BRMIX).", "definitions": "A positive shift is to a higher binding energy. It's that between two peaks of one sample, with one Fermi level, in the limit of few defects. A defect that moves the Fermi level also moves all the peaks together, which isn't counted. A charged defect's own potential is counted, with no screening by free carriers or by a nearby defect of the other sign. The initial-state part is from the Kohn–Sham core level in the ground state, and the screening part is the rest, which is negative where the electrons screen the hole better than at the reference. The final state is the one that an SCF with a closed shell reached, and there are no satellites, widths or intensities. Few atoms lie beside a dilute defect, so a shift doesn't show that its peak could be seen. A small v is a vacancy.", "lab_check": "This method missed its lab check, whose mark was a mean miss of 25%. On 36 shifts of a host's atom with one or two known bonds changed, r²SCAN's mean miss was 0.63 eV, or 56% of the measured shifts' mean size (59% in HSE06 and 52% in PBEsol). Of the 34 that were measured at 0.3 eV or more, it gave 33 the right sign and 1 almost no shift, but it gave the smaller shift of Si–H in silicon the wrong sign. All are lines of O, C, Si, Ge or As, so no metal's line was checked, and none was measured at a lone defect in a bulk crystal. They are of the same bond at a surface, at an interface or in a film, where its strain, screening and charge differ. Our shift was too large in 13 of the 14 where our defect was charged (mostly O–H), and too small in 15 of the 22 where it was neutral. On 6 shifts between two forms of a guest, mostly in heavily doped or implanted samples, r²SCAN's mean miss was 2.55 eV (89%), with every sign right. Most of that miss is from two shifts in SiO₂ between forms of opposite charge, which it made about 2.5 times too large.", "known_error": "In our tests in r²SCAN, a cell about twice as large moved 35 shifts at 16 charged defects by a mean 0.02 eV (1.5% of their mean size) and at most 0.08, and 12 shifts at 6 neutral ones by a mean 0.04 eV (6%) and at most 0.15, at a deep defect in silicon. A cutoff of 600 eV with harder PAW files for the light elements moved 20 shifts by a mean 0.01 eV (0.7%). Like atoms' core levels in the perfect cells differ by up to 0.04 eV, and mostly by under 0.01, so a shift of under 0.1 eV means little. Searching 61 defects again, with three times the random moves, found a lower state at 7 of their 183 stable charges (4%).", "notes": ["In our tests on a few gas molecules, the frozen core of this PAW file for S made S 2p shifts about 6% larger than all-electron ΔSCF's in PySCF."], "lines": [{"line": "S 2p", "atom": "S1", "which": "the defect's own S", "neighbours_in_r²SCAN": "4 Ga at 2.23 to 2.85 Å and 4 O at 2.81 to 2.85 Å", "Bader_charge_in_r²SCAN_e": -0.91, "against": "the line of S_O(0) in the same crystal", "shift_eV": {"r²SCAN": 0.94, "HSE06": 0.95, "PBEsol": 0.91}, "agreement_between_methods": "The three methods agree on the sign. They span 0.04 eV, or 4% of their mean size.", "parts_in_r²SCAN_eV": {"initial_state": 1.0, "screening": -0.06}, "alignment_and_images_included_in_r²SCAN_eV": 0.53, "reference_sites_in_r²SCAN": [{"neighbours": "3 Ga at 2.18 to 2.28 Å", "Bader_charge_e": -0.97}]}, {"line": "Ga 2p", "atom": "Ga2", "which": "the Ga whose bonds the defect changes most, or one of several such, which is on or near a site of its own, 2.2 Å from the nearest part of the defect", "neighbours_in_r²SCAN": "4 O at 1.84 to 2.16 Å and 1 S at 2.23 Å", "Bader_charge_in_r²SCAN_e": 1.81, "against": "the line of Ga on the same kind of site in the perfect crystal", "shift_eV": {"r²SCAN": 0.94, "HSE06": 0.95, "PBEsol": 0.92}, "shift_from_the_mean_line_of_all_its_sites_eV": {"r²SCAN": 0.89, "HSE06": 0.91, "PBEsol": 0.86}, "agreement_between_methods": "The three methods agree on the sign. They span 0.03 eV, or 3% of their mean size.", "parts_in_r²SCAN_eV": {"initial_state": 1.23, "screening": -0.29}, "alignment_and_images_included_in_r²SCAN_eV": 0.6, "reference_sites_in_r²SCAN": [{"share": 0.5, "neighbours": "4 O at 1.84 to 1.87 Å", "Bader_charge_e": 1.91, "shift_from_the_mean_eV": 0.04}, {"is_this_atom's": true, "share": 0.5, "neighbours": "6 O at 1.94 to 2.08 Å", "Bader_charge_e": 2.0, "shift_from_the_mean_eV": -0.04}]}, {"line": "O 1s", "atom": "O17", "which": "the O whose bonds the defect changes most, or one of several such, which is on or near a site of its own, 4.6 Å from the nearest part of the defect", "neighbours_in_r²SCAN": "4 Ga at 1.88 to 2.06 Å", "Bader_charge_in_r²SCAN_e": -1.3, "against": "the line of O on the same kind of site in the perfect crystal", "shift_eV": {"r²SCAN": 1.13, "HSE06": 1.15, "PBEsol": 1.09}, "shift_from_the_mean_line_of_all_its_sites_eV": {"r²SCAN": 0.9, "HSE06": 0.92, "PBEsol": 0.87}, "agreement_between_methods": "The three methods agree on the sign. They span 0.06 eV, or 5% of their mean size.", "parts_in_r²SCAN_eV": {"initial_state": 1.28, "screening": -0.15}, "alignment_and_images_included_in_r²SCAN_eV": 0.54, "reference_sites_in_r²SCAN": [{"share": 0.33, "neighbours": "4 Ga at 1.87 to 2.08 Å", "Bader_charge_e": -1.31, "shift_from_the_mean_eV": 0.1}, {"share": 0.33, "neighbours": "3 Ga at 1.84 to 1.94 Å", "Bader_charge_e": -1.3, "shift_from_the_mean_eV": 0.12}, {"is_this_atom's": true, "share": 0.33, "neighbours": "3 Ga at 1.84 to 1.94 Å", "Bader_charge_e": -1.3, "shift_from_the_mean_eV": -0.22}]}], "structure_in_r²SCAN": {"shape": "One S lies 0.55 Å from a 3-fold site of O, with 4 Ga at 2.23 to 2.85 Å and 4 O at 2.81 to 2.85 Å. A 4-fold site of O is empty, 2.50 Å from the S. Of the host's other atoms, these have drawn together: Ga–O from 3.30 to 2.06 Å and Ga–Ga from 3.62 to 2.79 Å. The empty site of O is of kind 1 of 3, which has 4 Ga at 1.87 to 2.07 Å in the perfect crystal. The site of O that holds S is of kind 3 of 3, which has 3 Ga at 1.84 to 1.94 Å in the perfect crystal.", "largest_force_eV_per_Å": 0.03, "triplet_above_the_closed_shell_at_this_structure_and_k_point_eV": 3.38, "nearest_and_most_shifted_atoms": {"columns": "atom, x, y and z (Å from the defect's middle), Bader charge (e), and initial-state shift (eV; Ga 2p, O 1s and S 2p) from its own site in the perfect crystal, or for one of the defect's own atoms from its reference", "rows": ["S1 -0.503 0.692 -0.914 -0.91 +1.00", "Ga2 -1.613 -0.828 0.281 +1.81 +1.23", "Ga3 -1.534 0.785 -2.895 +1.78 +0.88", "Ga4 0.309 -2.368 2.487 +1.95 +1.07", "Ga5 -1.406 2.435 0.330 +1.89 +0.78", "Ga6 0.279 1.001 2.514 +1.95 +0.99", "O7 0.059 -0.696 3.407 -1.28 +1.05", "O8 -1.488 -2.151 1.673 -1.29 +1.21", "O9 -1.506 0.786 1.706 -1.30 +0.83", "O10 1.507 -0.718 -2.277 -1.26 +0.62", "O11 0.516 2.419 1.053 -1.30 +0.50", "Ga12 2.674 -0.686 -0.913 +1.88 +0.86", "Ga13 1.766 2.319 -0.365 +1.92 +0.55", "O14 1.444 2.333 -2.185 -1.29 +0.39", "O15 2.179 0.838 2.639 -1.28 +0.72", "O16 2.198 -2.225 2.633 -1.28 +0.75", "O17 4.734 -0.696 -0.959 -1.30 +1.28"]}, "references": {"S_O(0)": "One S lies 0.43 Å from a 3-fold site of O, with 3 Ga at 2.18 to 2.28 Å. The site of O that holds S is of kind 3 of 3, which has 3 Ga at 1.84 to 1.94 Å in the perfect crystal."}, "primitive_cell_Å": ["0.0000 3.0398 0.0000", "-1.3888 0.0000 5.6410", "6.1283 -1.5199 0.0022"], "supercell_matrix": [[-2, -2, -1], [-4, 1, 0], [1, -1, -2]], "nearest_image_Å": 12.6}, "run_times": ["r²SCAN relaxation in VASP, with core levels and a triplet's single point, 2 runs (169 to 170 atoms): 1,319 to 2,040 s each on 16 vCPUs (AMD EPYC).", "r²SCAN relaxation of the perfect cell in VASP, with core levels (170 atoms): 1,010 s on 16 vCPUs (AMD EPYC).", "r²SCAN single point in VASP, and its Bader charges in critic2, 3 runs (169 to 170 atoms): 604 to 795 s each on 16 vCPUs (AMD EPYC).", "r²SCAN single points without a core hole and with each, in VASP, from a semilocal warm-up, 4 runs (169 to 170 atoms): 945 to 2,180 s each on 16 vCPUs (AMD EPYC, Intel Xeon).", "HSE06 single point without a core hole, in VASP, from a semilocal warm-up, 3 runs (169 to 170 atoms): 2,408 to 3,529 s each on 16 vCPUs (AMD EPYC).", "HSE06 single point with a core hole, in VASP, from a semilocal warm-up, 9 runs (169 to 170 atoms): 2,048 to 3,919 s each on 16 vCPUs (AMD EPYC, Intel Xeon).", "PBEsol single points without a core hole and with each, in VASP, from a semilocal warm-up, 4 runs (169 to 170 atoms): 679 to 1,532 s each on 16 vCPUs (AMD EPYC).", "PBEsol single point without a core hole, in VASP, from a semilocal warm-up (170 atoms): 371 s on 16 vCPUs (AMD EPYC)."]}